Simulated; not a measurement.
{"formula": "BaPd2S4", "space_group": "P2_1/m", "property": "surface energy and band edges", "of": {"face": "(0 0 1)", "termination": "half a plane of Ba2S2, with S at 1.91 Å beneath it as cut"}, "method": {"name": "r²SCAN on a slab, with HSE06 for the band edges that are marked so", "program": "dft", "known_error": "In our tests on ten faces, ionisation energies were on average 0.4 eV off in HSE06 and 0.8 in r²SCAN, and up to 1.1 and 1.7 too low (MgO), and seven faces' affinities 0.3 and 0.4 eV off on average, and up to 0.9 and 1.2; the surface energy is untested."}, "notes": ["The cut leaves half of one plane on each side, and a face that ends in a whole plane can have very different values.", "The cut breaks 21.7 Ba–S (3.18 to 3.42 Å) bonds per nm², for the two new faces together.", "The slab is bare and stoichiometric. A learned potential (PET-OMat) chose its cut and starting positions, from which r²SCAN relaxed it, with its middle held. A reconstruction may have been missed."], "values": {"surface_energy_J_per_m2": 0.65, "ionisation_energy_eV": 3.86, "electron_affinity_eV": 2.79, "ionisation_energy_hse06_eV": 4.36, "electron_affinity_hse06_eV": 2.58, "gap_at_face_eV": 1.07, "tensile_surface_stress_averaged_over_directions_N_per_m": 0.7, "outer_atoms_move_out_from_slab_middle_A": {"S": 0.0, "Ba": -0.68}}, "structure": {"cell": {"a": 6.753, "b": 6.82, "c": 7.269, "beta": 110.05}, "sites": [["Ba", "2e", 0.285, 0.25, 0.4945], ["Pd", "2a", 0, 0, 0], ["Pd", "2e", 0.517, 0.25, 0.0109], ["S", "2e", 0.0263, 0.25, 0.7876], ["S", "2e", 0.7964, 0.25, 0.5094], ["S", "4f", 0.3675, 0.0046, 0.1443]], "relaxed_in": "r²SCAN", "starting_structure": "a calculated one from the Materials Project", "slab": {"atoms": 42, "thickness_A": 20.5, "surface_cell": {"a": 6.75, "b": 6.82, "gamma": 90.0}}}, "ground_state": {"method": "r²SCAN", "program": "dft", "energy_above_hull_meV_per_atom": 0, "magnetic_order": "none"}, "notes_on_the_results": {"notes": ["Another cut of this face gives 0.61 J/m².", "The remaining notes are on the crystal's structure and ground state.", "At its size, the gap in r²SCAN is typically 20 to 40% too narrow, by our tests, and can be under half the real one."]}, "run_times": {"this_property": ["The learned potential PET-OMat, first guess at the structure, which DFT may not use (14 atoms): 9 s on 4 vCPUs (AMD EPYC).", "The learned potential PET-OMat, screening and relaxations of candidate slabs, 3 runs (at most 128 atoms): from 60 s (1 face) to 5.5 min (15 faces) on 16 vCPUs (Intel Xeon), summing to 7.7 min.", "r²SCAN relaxation in a fixed cell, 9 runs (cell with vacuum): from 14 s (42 atoms, 9 k-points, 3 steps) to 3.4 min (84 atoms, 18 k-points, 7 steps) on 16 vCPUs (AMD EPYC), summing to 12 min.", "r²SCAN single point, 13 runs: from 16 s (14 atoms, 140 k-points) to 2.6 min (84 atoms, 32 k-points, cell with vacuum) on 16 vCPUs (AMD EPYC), summing to 13 min.", "r²SCAN single point, 6 runs: from 14 s (14 atoms, 36 k-points) to 30 s (28 atoms, 9 k-points, cell with vacuum) on 4 vCPUs (AMD EPYC), summing to 2.3 min.", "r²SCAN single point with band energies, 4 runs (cell with vacuum): from 34 s (42 atoms, 9 k-points, bands at 16 k-points) to 4.7 min (98 atoms, 10 k-points, bands at 10 k-points) on 16 vCPUs (AMD EPYC), summing to 10 min.", "r²SCAN single point with band energies, 2 runs (14 atoms, bands at 1 k-point): 9 s (3×3×3 k-mesh) and 13 s (48 k-points) on 4 vCPUs (AMD EPYC).", "HSE06 single point with band energies (14 atoms, 48 k-points, bands at 3 k-points): 29 s on 16 vCPUs (AMD EPYC).", "HSE06 single point (70 atoms, 3 k-points, cell with vacuum): 74 min on 32 vCPUs (AMD EPYC).", "HSE06 single point, 3 runs (cell with vacuum): from 8.6 min (28 atoms, 4 k-points) to 94 min (56 atoms, 6 k-points) on 16 vCPUs (AMD EPYC), summing to 1.9 h.", "Together these used 82 vCPU-hours.", "These runs were for 5 cuts of its faces together."]}}